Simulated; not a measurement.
{"formula": "Rb3Cr2Br9", "space_group": "P6_3/mmc", "property": "magnetic ground state among collinear orders", "method": {"name": "r²SCAN+U+rVV10 (U = 1 eV on Cr)", "program": "dft", "known_error": "On oxides and halides with a U in our tests, it told rightly whether a magnet has a net moment or is an antiferromagnet in 158 of 184, missed measured ordered moments by 0.3 μB on average, and gave an order to 10 of 11 that really have none. Its competing phases and elements may have used any of our builds. Put on one zero, their energies agreed within 0.13 meV per atom in nine of ten, but about one magnetic run in fifty ended in another state."}, "notes": ["The moments are spins alone, and a site's is that within a sphere whose radius is about 0.4 of its atom's shortest bond.", "In our tests on five chlorides and bromides, the gap in r²SCAN with a U was up to 1.5 eV too narrow."], "caution": "Some of these results are doubtful; see the notes after them.", "structure": {"cell": {"a": 7.3, "c": 18.439}, "sites": [["Rb", "2b", 0, 0, 0.25], ["Rb", "4f", "1/3", "2/3", 0.0698], ["Cr", "4f", "1/3", "2/3", 0.6611], ["Br", "6h", 0.5078, 0.0156, 0.25], ["Br", "12k", 0.1709, 0.3418, 0.5888]], "relaxed_in": "r²SCAN+U+rVV10 (U = 1 eV on Cr)", "starting_structure": "a guess, made by putting other elements into another crystal's structure, and relaxing or resizing it with learned potentials"}, "values": {"magnetic_order": "antiferromagnetic", "kind_of_order_is_decided_in_this_method": true, "net_moment_μB_per_formula_unit": 0.0, "site_moments_μB": {"Cr": [2.85, -2.85]}, "list_of_orders": [{"order": "spins opposed in none of the Cr–Cr pairs at 3.30 Å and 2/3 at 7.28 Å", "energy_meV_per_magnetic_atom": -2.7}, {"order": "the ground state's order (spins opposed in all of the Cr–Cr pairs at 3.30 Å and 2/3 at 7.28 Å)", "energy_meV_per_magnetic_atom": -2.3}, {"order": "spins opposed in none of the Cr–Cr pairs at 3.30 Å and 1/3 at 7.28 Å", "energy_meV_per_magnetic_atom": -2.2}, {"order": "spins opposed in all of the Cr–Cr pairs at 3.30 Å and 1/3 at 7.28 Å", "energy_meV_per_magnetic_atom": -1.9}, {"order": "parallel spins", "energy_meV_per_magnetic_atom": 0}]}, "ground_state": {"method": "r²SCAN+U+rVV10", "program": "dft", "energy_above_hull_meV_per_atom": 0}, "notes_on_the_results": {"notes": ["By their coarse meshes of k-points, the list's energies can be several meV off.", "The crystal's relaxation began in space group P6_3mc with 28 atoms in the primitive cell, and ended within 0.03 Å of the higher symmetry of space group P6_3/mmc.", "Spins are opposed in all of the Cr–Cr pairs at 3.28 Å. The spins form alternating (102) layers, 1.6 to 1.8 Å apart.", "This is the lowest state found from ten collinear starts. The list's distances and energies, per Cr, are from rougher runs with fewer k-points, on the structure relaxed from parallel spins. With the two compared states relaxed and with the full k-points, this state lies 2.9 meV per Cr below parallel spins. The order that is lowest in the list has no final run to set against this one, so the pattern of the opposed spins is in doubt. The list leaves out further states, from −1.4 up."]}}